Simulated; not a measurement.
{"formula": "KOs2O6", "space_group": "Fd-3m", "property": "relaxed structure and ground state", "method": {"name": "BLYP", "program": "dft", "in_general": "The crystal is relaxed with density functional theory in a plane-wave PAW code, using BLYP, a GGA functional, with spin. DFT starts from a learned potential's guess (PET-MAD or PET-OMat) where that lies near the starting structure, and from the starting structure too where the guess goes far. A few collinear magnetic orders are tried wherever a moment survives, and the relaxation keeps the starting symmetry unless such an order lowers it. All this is at 0 K, for perfectly ordered crystals, without zero-point energy, spin–orbit coupling, a Hubbard U or long-range dispersion forces."}, "structure": {"origin_choice": 2, "cell": {"a": 10.284}, "sites": [["K", "8a", 0.125, 0.125, 0.125], ["Os", "16d", 0.5, 0.5, 0.5], ["O", "48f", 0.4347, 0.125, 0.125]], "relaxed_in": "BLYP", "starting_structure": "a measured one from the Crystallography Open Database", "before_relaxation": {"space_group": "Fd-3m", "origin_choice": 2, "cell": {"a": 10.086}, "sites": [["K", "8a", 0.125, 0.125, 0.125], ["Os", "16d", 0.5, 0.5, 0.5], ["O", "48f", 0.436, 0.125, 0.125]]}}, "values": {"volume_Å3_per_atom": 15.1, "density_g_per_cm3": 6.3, "formation_energy_eV_per_atom": -1.342, "band_gap_eV": 0.0, "magnetic_order": "none"}, "measured": ["Measured at an unlisted temperature: a = 10.086 Å (Journal of Solid State Chemistry 179, 336, 2006; COD 1529026). The relaxed volume is 6.0% larger. In the measured cell, the relaxed fractional coordinates put every atom within 0.02 Å of its measured place."], "notes_on_the_results": {"notes": ["Relaxed KOs₂O₆: space group Fd-3m, 18 atoms in the primitive cell, 15.10 Å³ per atom, 6.30 g/cm³", "Neighbours: K has 18 O (6 at 3.18 and 12 at 3.69 Å). Os has 6 O at 1.94 Å [OsO₆ octahedron]. O has 2 Os at 1.94 Å (139° apart) and 3 K (1 at 3.18 and 2 at 3.69 Å). The shortest Os–Os distance is 3.64 Å.", "Formation energy: −1.342 eV per atom, from bcc K (space group Im-3m), hcp Os (space group P6_3/mmc) and O₂ molecules.", "Magnetism: no moments. No lower state came from starting with parallel or opposed spins.", "Band gap (BLYP): none, so it is a metal. The density of states at the Fermi level, averaged over about 0.1 eV, is 0.32 per eV per atom."]}, "run_times": {"this_calculation": ["BLYP single point, 9 runs: from 5 s (18 atoms, 4×4×4 k-mesh, light settings) to 24 s (36 atoms, 32 k-points, spin-polarised, light settings) on 4 vCPUs (AMD EPYC), summing to 1.7 min.", "BLYP relaxation (18 atoms, 6×6×6 k-mesh, 5 steps): 11 s on 4 vCPUs (AMD EPYC).", "BLYP single point with band energies (18 atoms, 6×6×6 k-mesh, bands at 47 k-points): 11 s on 4 vCPUs (AMD EPYC).", "Together these used 8.3 vCPU-minutes."]}}